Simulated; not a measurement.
{"formula": "YV0.5Co0.5O3", "space_group": "Pnma", "property": "random alloy", "of": {"alloy": "YV1-xCoxO3", "x": 0.5}, "method": {"name": "r²SCAN+U (U = 2.3 eV on Co and 1 eV on V) on a special quasirandom cell of 80 atoms, at 0 K and without the entropy of mixing; the gap is HSE06's without spin–orbit coupling, from that cell's highest filled level to its lowest empty one", "program": "The DFT code, and icet 4.0 for the arrangement", "known_error": "In our tests on 44 magnetic insulators of 3d metals, HSE06 missed the measured gap, mostly an edge of absorption, by 0.7 eV on average, and was usually too wide."}, "notes": ["The gap is that of one small arrangement, whose outermost levels may lie on a few atoms, so it can differ in a larger cell.", "r²SCAN+U can choose the wrong magnetic order for an end member, or give one to a crystal that really has none.", "The distances are means over each shared site's 6 nearest atoms.", "The formation energy is relative to hcp Y (ferromagnetic in r²SCAN, unlike the real metal; the moments lower that metal by about 40 meV per Y atom), Co's fitted energy, V's fitted energy and O₂'s fitted energy."], "caution": "Some of these results are doubtful; see the notes after them.", "structure": {"cell": {"a": 5.584, "b": 7.518, "c": 5.228}, "sites": [["Y", "4c", 0.0715, 0.25, 0.481], [{"V": 0.5, "Co": 0.5}, "4a", 0, 0, 0], ["O", "4c", 0.4627, 0.25, 0.6078], ["O", "8d", 0.1959, 0.5545, 0.6917]], "relaxed_in": "r²SCAN+U", "starting_structure": "one between the relaxed YVO3 and YCoO3, both begun in the structure of YVO3, which is a measured one from the Crystallography Open Database"}, "values": {"band_gap_eV": 1.97, "mixing_energy_meV_per_atom": -44.7, "interaction_parameter_eV_per_shared_site": -0.893, "formation_energy_eV_per_atom": -2.983, "net_spin_moment_μB_per_atom": 0.3, "mean_sizes_of_spin_moments_in_atomic_spheres_μB": {"Co": 1.35, "V": 1.15}, "density_g_per_cm3": 5.81, "volume_Å3_per_atom": 10.97, "volume_above_vegards_law_percent": 2.0, "mean_nearest_neighbour_distances_Å": {"V–O": 1.97, "Co–O": 2.01}}, "ground_state": {"method": "r²SCAN+U", "program": "dft", "energy_above_hull_meV_per_atom": 64}, "notes_on_the_results": {"notes": ["Among measured and predicted phases the hull is of YVO4 (I4_1/amd), Y2O3 (Ia-3), CoO (P6_3mc) and Co, and lies 109 meV per atom below the end members in this structure, from which the mixing energy is taken.", "The cell's spins were started in the ferromagnetic order that was found for YVO3, with its ions' orbitals filled as in the end members. No other start was tried, so a lower state may exist, and a real alloy's spins may be disordered. The mixing energy is taken from each end member's own lowest state, which for YCoO3 has no moments.", "The structure is the supercell's average, in YVO3's symmetry, and the atoms lie up to 0.16 Å from its sites. A learned potential took the relaxation's first steps, and DFT finished it.", "The CoO on the hull lies 4 meV per atom below its usual form, which is in space group Fm-3m (COD 1533087).", "The lowest calculated mixture of competing phases rests on the fitted energy of Co, with which that metal's compounds are usually off by 0.1 eV for each of its atoms, and seldom by over 0.3. Alloys and other metal-rich compounds of Co are left out in r²SCAN+U, and one of them might lower the mixture."]}, "run_times": {"this_property": ["r²SCAN+U single point, 12 runs (20 atoms): from 7 s (90 k-points, light settings) to 74 s (192 k-points, spin-polarised) on 4 vCPUs, summing to 6.8 min.", "r²SCAN+U single point, 21 runs (spin-polarised): from 14 s (20 atoms, 90 k-points, light settings) to 2.0 min (40 atoms, 48 k-points, light settings) on 16 vCPUs, summing to 20 min.", "r²SCAN+U search for the lowest filling of the orbitals, 4 runs (20 atoms, 18 k-points, spin-polarised, light settings): 43 s to 18 min each on 4 vCPUs, summing to 37 min.", "r²SCAN+U relaxation, 2 runs (20 atoms, spin-polarised): 73 s (90 k-points, 4 steps) and 84 s (36 k-points, 8 steps) on 4 vCPUs.", "r²SCAN+U relaxation (40 atoms, 24 k-points, spin-polarised, 5 steps): 6 s on one H100 GPU.", "r²SCAN+U single point with band energies (20 atoms, 200 k-points, bands at 118 k-points, spin-polarised): 41 s on 16 vCPUs (AMD EPYC).", "r²SCAN+U single point with band energies (20 atoms, 200 k-points, bands at 24 k-points, spin-polarised): 64 s on 4 vCPUs (Intel Xeon Platinum 8375C).", "The learned potential PET-OMat, first guess at the structure, which DFT may not use (20 atoms): 12 s on 4 vCPUs (AMD EPYC).", "r²SCAN+U single point, 10 runs (20 atoms): from 10 s (54 k-points, light settings) to 33 s (36 k-points, spin-polarised) on 4 vCPUs (AMD EPYC), summing to 4.4 min.", "r²SCAN+U single point, 8 runs (spin-polarised): from 10 s (20 atoms, 108 k-points, light settings) to 11 min (80 atoms, 48 k-points) on 16 vCPUs (AMD EPYC), summing to 14 min.", "r²SCAN+U relaxation, 5 runs: from 16 s (20 atoms, 200 k-points, 5 steps) to 62 min (80 atoms, 48 k-points, spin-polarised, 14 steps) on 16 vCPUs (AMD EPYC), summing to 76 min.", "r²SCAN+U single point with band energies, 4 runs: from 12 s (20 atoms, 200 k-points, bands at 81 k-points) to 19 min (80 atoms, 48 k-points, bands at 120 k-points, spin-polarised) on 16 vCPUs (AMD EPYC), summing to 30 min.", "r²SCAN+U single point with band energies (20 atoms, 200 k-points, bands at 7 k-points): 23 s on 4 vCPUs (AMD EPYC).", "The learned potential PET-OMat, relaxations of the shaken end members, with the choice of their supercell (80 atoms): 40 s on 4 vCPUs (AMD EPYC).", "icet and the learned potential PET-OMat, search for a special quasirandom structure, and its relaxation to start DFT from (80 atoms): 49 s on 4 vCPUs (AMD EPYC).", "r²SCAN+U relaxation, unconverged, 3 runs (80 atoms, 3×3×3 k-mesh, spin-polarised, 6 steps): 15 to 23 min each on 16 vCPUs (AMD EPYC), summing to 56 min.", "HSE06 single point (80 atoms, 8 k-points, spin-polarised): 7.1 min on 32 vCPUs (AMD EPYC).", "Together these used 60 vCPU-hours and 6 s of an H100.", "Its runs, timed or not, include those on its pure end members."]}}